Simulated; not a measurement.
{"formula": "Mg(HSeO3)2", "space_group": "P2_1/c", "property": "lattice thermal conductivity", "of": {"temperature_K": 300}, "method": {"name": "the phonons' Boltzmann equation with three-phonon, four-phonon and isotope scattering, and wave-like tunnelling between branches, on forces from r²SCAN", "program": "The DFT code, phono3py 4.13 and FourPhonon 1.3, with our own scripts for the force constants", "known_error": "In our test of r²SCAN near 300 K on 44 crystals that are bonded in three dimensions, it lay typically 13% above single crystals' measured values and 50% above polycrystals', and one in ten was off by a factor of 2. None of those was a metal or a magnet, or held hydrogen."}, "notes": ["The conductivity is a mean over directions, for the perfect lattice as it is at 0 K, whether or not that survives to this temperature.", "The force constants were fitted to the forces in 70 randomly displaced supercells, with Born charges found by perturbation theory with r²SCAN.", "The strongest bonds set the cubic forces' share, which says little of a loosely held atom.", "The carriers' medians are weighted by the heat that each mode carries, and that of the free path needn't be the product of the other two. These medians follow whichever modes still carry the heat, so more scattering can raise them.", "Branches are counted from the lowest at each wavevector.", "The phonons' mesh has 315 wavevectors, and a listed mode's share of the heat is that of all its equivalent wavevectors together. The modes nearest Γ also stand for the longer waves that the mesh misses, so their shares, and those of the lowest frequencies, depend on the mesh. The four-phonon rates are sampled at random, so the lifetime and share of a mode that is scattered mostly that way can be far off.", "Tunnelling between branches is in the conductivity, and is left out of the shares of the heat and of the medians.", "Hydrogen's zero-point motion is large, and its effect on the force constants is left out. In our test, r²SCAN gave LiH 1.5 times its measured conductivity, and NaH 3 times a pressed pellet's.", "An element's sites are numbered in the order in which the structure lists them.", "Wavevectors q are in the reciprocal axes of the conventional cell.", "The remaining notes are on the crystal's structure and ground state.", "The gap in r²SCAN is typically 20 to 30% too narrow, by our tests."], "values": {"conductivity_W_per_m_K": 3.1, "conductivity_by_axis_W_per_m_K": {"a": 3.6, "b": 2.6, "c": 3.3}, "principal_conductivities_W_per_m_K": [2.6, 3.1, 3.6], "isotopically_pure_conductivity_W_per_m_K": 3.1, "conductivity_in_100_nm_grains_W_per_m_K": 2.4, "conductivity_by_axis_within_one_100_nm_grain_W_per_m_K": {"a": 2.8, "b": 2.0, "c": 2.5}, "frequency_below_which_heat_is_carried_in_100_nm_grains_cm-1": {"50%": 60, "90%": 231}, "percent_of_heat_by_the_lowest_three_branches_in_100_nm_grains": 59, "lattice_thermal_diffusivity_mm2_per_s": 1.4, "isochoric_heat_capacity_MJ_per_m3_K": 2.21, "heat_carriers": {"median_free_path_nm": 24, "median_speed_km_per_s": 2.6, "median_lifetime_ps": 8.4, "percent_of_heat_capacity_that_carries_half_the_heat": 0.82}, "frequency_below_which_heat_is_carried_cm-1": {"50%": 52, "90%": 191}, "percent_of_heat_by_frequency_cm-1": {"0 to 50": 45, "50 to 100": 35, "100 to 150": 8, "150 to 200": 3, "200 to 250": 3, "250 to 300": 1, "300 to 350": 2, "over 350": 4}, "percent_of_heat_by_branch": {"1": 24, "2": 25, "3": 20, "4": 5, "5": 3, "6": 2, "7 to 66": 21}, "modes_that_carry_the_most_heat": [{"branch": 3, "at": "q = (0, 0, 1/5)", "equivalent_wavevectors": 2, "frequency_cm-1": 33, "speed_km_per_s": 4.4, "lifetime_ps": 24, "percent_of_heat": 2.9}, {"branch": 3, "at": "q = (1/7, 0, −1/5)", "equivalent_wavevectors": 2, "frequency_cm-1": 44, "speed_km_per_s": 4.5, "lifetime_ps": 18, "percent_of_heat": 2.8}, {"branch": 2, "at": "q = (0, 1/9, 1/5)", "equivalent_wavevectors": 4, "frequency_cm-1": 30, "speed_km_per_s": 2.8, "lifetime_ps": 29, "percent_of_heat": 2.4}, {"branch": 3, "at": "q = (0, 1/9, 1/5)", "equivalent_wavevectors": 4, "frequency_cm-1": 52, "speed_km_per_s": 4.7, "lifetime_ps": 10, "percent_of_heat": 2.4}, {"branch": 1, "at": "q = (0, 0, 1/5)", "equivalent_wavevectors": 2, "frequency_cm-1": 22, "speed_km_per_s": 3.0, "lifetime_ps": 42, "percent_of_heat": 2.3}, {"branch": 2, "at": "q = (0, 1/9, 0)", "equivalent_wavevectors": 2, "frequency_cm-1": 25, "speed_km_per_s": 3.5, "lifetime_ps": 31, "percent_of_heat": 2.2}, {"branch": 3, "at": "q = (1/7, 0, 0)", "equivalent_wavevectors": 2, "frequency_cm-1": 52, "speed_km_per_s": 4.9, "lifetime_ps": 12, "percent_of_heat": 2.1}, {"branch": 1, "at": "q = (0, 1/9, 0)", "equivalent_wavevectors": 2, "frequency_cm-1": 19, "speed_km_per_s": 2.6, "lifetime_ps": 51, "percent_of_heat": 2.0}], "heat_capacity_weighted_anharmonic_linewidth_percent_of_frequency": 3.2, "cubic_forces_at_classical_thermal_displacements_percent_of_harmonic": 17, "four_phonon_percent_of_heat_carrying_phonons_scattering": 22, "tunnelling_percent_of_conductivity": 12}, "structure": {"cell": {"a": 5.575, "b": 5.26, "c": 10.551, "beta": 120.91}, "sites": [["Mg", "2a", 0, 0, 0], ["H", "4e", 0.2965, 0.0394, 0.5273], ["Se", "4e", 0.3226, 0.6825, 0.3349], ["O", "4e", 0.1747, 0.5751, 0.7203], ["O", "4e", 0.2572, 0.7474, 0.4714], ["O", "4e", 0.314, 0.2166, 0.5675]], "relaxed_in": "r²SCAN", "starting_structure": "a measured one from the Crystallography Open Database"}, "ground_state": {"method": "r²SCAN", "program": "dft", "energy_above_hull_meV_per_atom": 0, "magnetic_order": "none"}, "notes_on_the_results": {"notes": ["The direction of the lowest principal value lies along b.", "The conductivity would be 28% higher without four-phonon scattering, and unchanged in the relaxation-time approximation.", "Our own correction for the longest sound waves, which phono3py's mesh samples poorly, gives 15% of the conductivity.", "The grains' walls are taken to scatter every phonon. The conductivity in grains includes 0.39 W/(m K) of tunnelling, which was calculated again with the walls' scattering added to the modes' widths. The values by axis within one grain include tunnelling.", "Tunnelling isn't calculated again for the mean values without four-phonon scattering and with one isotope of each element, but is held at 0.39 W/(m K).", "By the fitted force constants, the lowest optical mode at Γ is 76 cm⁻¹, with 64% of its kinetic energy on O (36% on O1 and 23% on O3) and 35% on Se; and the lowest mode of the waves that double the cell, at q = (0, 0, 1/2), is 50 cm⁻¹, with 59% of its kinetic energy on Se and 33% on O (13% on O3 and 10% on O2). A mode can be low because its atoms are heavy, so these shares needn't show which atom is held most loosely.", "A separate calculation of its harmonic spectrum, by frozen waves, found no imaginary mode at its own wavevectors."]}, "run_times": {"this_property": ["Drawing of randomly displaced supercells: 2 s on 4 vCPUs (AMD EPYC).", "r²SCAN single point, 62 runs: from 7 s (110 atoms, 2 k-points) to 21 s (110 atoms, 6 k-points) on 16 vCPUs (AMD EPYC), summing to 12 min.", "r²SCAN single point, 12 runs (66 atoms, 4 k-points): 17 to 25 s each on 4 vCPUs (AMD EPYC), summing to 4.5 min.", "r²SCAN DFPT permittivity and Born charges with their ground state (22 atoms, 36 k-points, further k-points of its own for the field's response): 12 s on 16 vCPUs (AMD EPYC).", "phono3py and FourPhonon, phonon Boltzmann transport with three-phonon scattering and randomly sampled four-phonon processes, after a fit of force constants to given forces (22 atoms, 315 three-phonon q-points): 8.8 min on 16 vCPUs (AMD EPYC).", "Together these used 5.8 vCPU-hours."]}}